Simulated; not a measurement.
{"fragment": "AlClF", "formula": "AlClF", "face": "NiAl(110)", "about": "Part of a network of reactions for the thermal atomic layer deposition of NiAl on itself. The slab was cut from the crystal at rev-vdW-DF2's lattice (a = 2.881 Å), and is 6.2 Å thick, with its lowest 50% of atoms held and Al and Ni outermost. In rev-vdW-DF2 it had the lowest surface energy of 8 endings of 5 low-index faces that aren't polar, each in its smallest cell, at chemical potentials midway between those of the film's equilibria with its two neighbouring solids. In rev-vdW-DF2's tests of this slab with Cl, CO and an adatom, a finer k-mesh than the energies' moved an energy of adsorption by up to 0.02 eV (1.2%), a wider cell (where the site was the same) by 0.01 eV (1.1%), and more held layers by 0.04 eV (2.9%), where the percentages are of those energies' mean size.", "method": "Plane-wave PAW DFT. rev-vdW-DF2 made the structures and vibrations, from starts that learned potentials proposed, and r²SCAN+rVV10, optB88-vdW and RPBE are single points on those structures. optB88-vdW is close kin to rev-vdW-DF2, so their agreement shows little, and RPBE has no dispersion, so it binds large fragments too weakly. A star marks what is adsorbed. Each fragment is alone in its cell on a clean face, where a film that grows is crowded and rough. Energies are electronic, with no zero-point energy unless they say so. The slab is Al32Ni32, with its lowest 32 atoms held, in a cell of 0.94 nm² by 22.5 Å, with a dipole correction. Its k-mesh is 2×2 shifted for structures and 3×3 for energies, which are extrapolated from a Gaussian smearing of 0.2 eV. Each energy had a search for lower electronic states. rev-vdW-DF2's also tested for a magnet, and the other methods have spin only where it found one. Free molecules and solids were relaxed in rev-vdW-DF2 too, in cells and meshes of their own, and each method has one cutoff for them and the slab. Atoms count as bonded within 1.22 times the sum of their covalent radii plus 0.1 Å, and hollows of different stacking aren't told apart. Wavenumbers are with the slab held still, so by the reduced mass the stretch of a bond to one of its atoms is too low, by up to about half where that atom is much the lighter.", "search": "The learned potential PET-MAD relaxed 112 starts, which were made by docking it at random sites. It then tried 64 changes to the lowest. Another learned potential relaxed 144 more starts. DFT relaxed 2 of the proposed structures.", "known_errors": ["Against 9 binding energies of H, O and small molecules on Ru, Rh and Ir, derived from measurements, the mean absolute error was 0.33 eV (29% of the mean size) in rev-vdW-DF2, 0.49 (43%) in r²SCAN+rVV10, 0.33 (29%) in optB88-vdW and 0.29 (25%) in RPBE. In rev-vdW-DF2, all of them were too strong. RPBE's error is mostly that of NH₃ and two alkanes, which it binds too weakly or not at all. In rev-vdW-DF2, 7 differences between them of over 0.2 eV (0.61 on average) were 25% off, and 100% had the right sign. So rev-vdW-DF2 missed our pass mark (0.2 eV and 25%, with differences under 50% off and 85% right in sign). Trends between faces are barely tested. No measured case had a halogen, a precursor or a large ligand, or was on Mo or a compound.", "In all 26 whole reactions that were checked against tabulated enthalpies (of metal halides, carbonyls and RuO₄), all four methods put the way from the gaseous precursor to the film too far uphill, by a mean 1.6 to 1.9 eV a molecule (47% to 57% of the mean size). Their spread doesn't show this error, and how it's shared among the steps is unknown.", "A random 75 early fragments were searched again, about three times as hard and from another seed. In rev-vdW-DF2 that found a state over 0.1 eV lower (3% of a mean formation energy) in 6 of them, by at most 0.8 eV. The larger ones among them had had about 50 to 65 starts on PET-MAD, where later ones have 112."], "first_starts_that_became_something_else_on_PET-MAD": {"AlF* + Cl*": 5}, "formation_energy_eV": {"reaction": "Al(solid) + HCl(g) + HF(g) → AlClF* + H2(g)", "rev-vdW-DF2": -3.72, "r²SCAN+rVV10": -3.99, "optB88-vdW": -3.96, "RPBE": -3.11, "range": "0.88 eV, 24% of their mean size (0.27 eV without RPBE)", "signs": "agree"}, "in_rev-vdW-DF2": {"bonded": "Al to 2 Al and 2 Ni; F to 1 Al", "bonds_to_the_slab_Å": {"Al1–Ni(s)": [2.42, 2.42], "Al1–Al(s)": [2.73, 2.88], "F3–Al(s)": [1.95]}, "own_bonds_Å": {"Al1–Cl2": 2.1, "Al1–F3": 1.8}, "bader_charge_e": 0.16, "bader_charges_e": {"Al1": 1.92, "Cl2": -0.8, "F3": -0.96}, "work_function_eV": {"clean": 4.89, "with_it": 5.32}, "d_band_centre_of_the_bonded_atoms_when_clean_eV": -1.53, "largest_move_of_a_slab_atom_Å": 0.19, "wavenumbers_cm-1": "43 57 117 144 145 202 290 508 569", "poses_and_their_eV_above_it_on_the_structures_mesh": [["Al to 2 Al and 2 Ni; F to 1 Al", 0.0], ["Al to 2 Al and 2 Ni; Cl to 1 Al", 0.13]], "structure_Å": "Al1 0.00 0.00 1.83; Cl2 0.78 -0.55 3.71; F3 -1.46 1.03 2.04; Al(s) -1.74 1.23 0.13; Al(s) 1.77 -1.25 -0.05; Ni(s) 0.86 1.08 -0.16; Ni(s) -0.73 -1.17 -0.16"}, "run_times": ["a search for a fragment's poses with the learned potential PET-MAD (67 atoms): 467 s on 16 vCPUs (AMD EPYC).", "relaxations with a learned potential, and not DFT (67 atoms): 20 s on one shared H100.", "rev-vdW-DF2 relaxation of a slab, 3 runs (64 to 67 atoms): 23 to 52 s each on 16 vCPUs (AMD EPYC).", "rev-vdW-DF2 single point on a slab, with a search for lower electronic states, 3 runs (64 to 67 atoms): 11 to 198 s each on 16 vCPUs (AMD EPYC).", "r²SCAN+rVV10 single point on a slab, with a search for lower electronic states, 2 runs (64 to 67 atoms): 71 to 115 s each on 16 vCPUs (AMD EPYC).", "optB88-vdW single point on a slab, with a search for lower electronic states, 2 runs (64 to 67 atoms): 18 to 33 s each on 16 vCPUs (AMD EPYC).", "RPBE single point on a slab, with a search for lower electronic states, 2 runs (64 to 67 atoms): 17 to 35 s each on 16 vCPUs (AMD EPYC).", "rev-vdW-DF2 force constants of an adsorbate by finite differences in the DFT code (67 atoms): 264 s on 16 vCPUs (AMD EPYC)."]}